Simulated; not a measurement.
{"formula": "C6H3N2SBr", "space_group": "P-1", "property": "point defect", "of": {"defect": "P on N's site", "site": ["N", "2i", 0.3563, 0.0499, 0.6852]}, "method": {"name": "HSE06 supercell at one k-point, with the atoms held where r²SCAN+rVV10 left them after a search in PBEsol, and corrected for its size", "program": "VASP 6.6.1, with our DFT code for the band gap and the permittivities, and pydefect 0.10.1 for the correction"}, "notes": ["Charges from +2 to −2 were calculated, in a supercell of 104 atoms whose images lie 11.3 Å apart. There, at one mean-value k-point, away from Γ, VASP relaxed 16 defect structures with PBEsol, and then, with r²SCAN+rVV10, the best at each charge that the defect held. A relaxation stops, often at its first step in the second functional, once it is predicted to gain under 4 meV more in the first or 8 meV in the second, and that gain is counted. One that runs out of steps may have up to 50 meV left. The size correction (after Kumagai and Oba) uses a static permittivity of 2.6 to 4.1 by axis. Of two sites it is on the one that is lowest at a charge of 0, by 0.06 eV in PBEsol. Its other charges were started only there, and on another site its levels may differ.", "An electron that might trap itself beside it wasn't sought. Only the nearest neighbours are listed, so longer bonds may be left out.", "The remaining notes are on the crystal's structure and ground state.", "In a crystal of molecules, the gap in r²SCAN+rVV10 was typically 35 to 45% narrower than by G₀W₀ in our tests."], "caution": "Some of these results are doubtful; see the notes after them.", "structure": {"cell": {"a": 6.982, "b": 7.142, "c": 7.582, "alpha": 68.84, "beta": 76.25, "gamma": 69.36}, "sites": [["C", "2i", 0.1661, 0.0702, 0.2378], ["C", "2i", 0.1914, 0.2553, 0.0927], ["C", "2i", 0.2012, 0.8892, 0.1953], ["C", "2i", 0.2539, 0.2609, 0.9057], ["C", "2i", 0.2625, 0.8874, 0.0043], ["C", "2i", 0.2908, 0.0762, 0.8589], ["H", "2i", 0.1224, 0.0733, 0.3839], ["H", "2i", 0.1641, 0.3949, 0.1322], ["H", "2i", 0.2769, 0.4016, 0.7961], ["N", "2i", 0.3053, 0.7253, 0.9374], ["N", "2i", 0.3563, 0.0499, 0.6852], ["S", "2i", 0.378, 0.8088, 0.7125], ["Br", "2i", 0.1789, 0.6375, 0.3869]], "relaxed_in": "r²SCAN+rVV10", "starting_structure": "a measured one from the Crystallography Open Database"}, "values": {"host_band_gap_eV": 3.25, "stable_charges": [0], "transition_levels": []}, "ground_state": {"method": "r²SCAN+rVV10", "program": "our DFT code", "energy_above_hull_meV_per_atom": 332, "magnetic_order": "none"}, "notes_on_the_results": {"notes": ["VASP then ran HSE06 on two of the defect's structures and on the perfect cell, with the atoms held. Those are the states that were stable in r²SCAN or might become so, and the hybrid hasn't tested any other charge. The valence-band top is the perfect cell's highest level, moved by r²SCAN's step from its k-point to the true top, and the gap of 3.2 eV is HSE06's by our DFT code.", "The defect is neutral at every Fermi level, with no level found in the gap. No positive state was found to be stable in the gap (though the crossing (+1/0) lies only 0.12 eV inside the valence band). No negative state was found to be stable in the gap.", "Counting from the valence-band top, the study from r²SCAN+rVV10's energies, in the same gap, has no level in the gap.", "At a charge of 0, it has 1 C at 1.74 Å and 1 S at 2.05 Å, where N had 1 C at 1.35 Å and 1 S at 1.61 Å, and lies 0.3 Å off the site.", "HSE06 often makes so wide a gap too narrow, by a few tenths of an eV or, in the widest, by over 2 eV, so levels may lie further from one edge or both than is given, and one just inside the true gap may be missed."], "on_the_method": {"known_error": "This sort of defect wasn't checked systematically, but donors' levels deeper than 0.1 eV were 0.3 eV from measured ones on average, and anion vacancies' 0.5 eV."}}, "run_times": {"this_property": ["Our DFT code, r²SCAN single point, 2 runs (26 atoms): 5 s (36 k-points) and 12 s (120 k-points) on 16 vCPUs (AMD EPYC).", "Our DFT code, r²SCAN single point with band energies, 4 runs (26 atoms): from 7 s (36 k-points, bands at 44 k-points) to 12 s (36 k-points, bands at 145 k-points) on 16 vCPUs, summing to 36 s.", "Our DFT code, HSE06 single point with band energies (26 atoms, 36 k-points, bands at 3 k-points): 2.4 min on 16 vCPUs (Intel Xeon).", "Our DFT code, r²SCAN DFPT Γ-point phonons, permittivity and Born charges with their ground state (26 atoms, 48 k-points, further k-points of its own for the field's response): 69 s on 16 vCPUs (Intel Xeon).", "pydefect, finite-size charge corrections, 14 runs: 2 to 3 s each on 4 vCPUs (AMD EPYC), summing to 38 s.", "Its runs, timed or not, include those on the perfect crystal, and the semilocal search for the defect's structures."]}}